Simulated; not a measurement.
{"formula": "Ba6InAl", "space_group": "I4/mmm", "property": "electric field gradients and quadrupole couplings", "method": {"name": "r²SCAN", "program": "dft", "known_error": "These runs use the DFT code's usual PAW data, as the ground state did."}, "notes": ["The gradients are for atoms at rest. Vzz is the tensor's principal value of largest size. A coupling is the size of eQVzz/h, for the isotope's tabulated quadrupole moment Q (Stone, IAEA, INDC(NDS)-0833, 2021). A site's number counts its element's sites in the structure's order.", "Spin–orbit coupling is left out, which can move the gradients at and beside In. In our tests it moved some heavy elements' by next to nothing, and Bi's in Bi₂Se₃ by over half.", "The gradients are those of the magnetic state, whose order, uneven filling of the orbitals or slight distortion can give a site a gradient or an asymmetry that the structure's symmetry forbids. Where it makes a site's atoms differ, the largest is given. An NQR line leaves out the hyperfine field of that order, which would split it."], "caution": "Some of these results are doubtful; see the notes after them.", "values": {"sites": {"Ba1": {"Vzz_1e21_V_per_m2": -2.85, "asymmetry": 0.1, "isotope": "137Ba", "quadrupole_coupling_size_MHz": 16.3, "highest_NQR_line_MHz": 8.15}, "Ba2": {"Vzz_1e21_V_per_m2": 1.65, "asymmetry": 0.12, "isotope": "137Ba", "quadrupole_coupling_size_MHz": 9.39, "highest_NQR_line_MHz": 4.71}, "In": {"Vzz_1e21_V_per_m2": -3.21, "asymmetry": 0.08, "isotope": "115In", "quadrupole_coupling_size_MHz": 59.9, "highest_NQR_line_MHz": 9.98}, "Al": {"Vzz_1e21_V_per_m2": -0.7, "asymmetry": 0.12, "Vzz_axis": "along c", "isotope": "27Al", "quadrupole_coupling_size_MHz": 2.47, "highest_NQR_line_MHz": 0.74}}}, "structure": {"cell": {"a": 6.06, "c": 22.768}, "sites": [["Ba", "4e", 0, 0, 0.2488], ["Ba", "8g", 0, 0.5, 0.0858], ["In", "2a", 0, 0, 0], ["Al", "2b", 0, 0, 0.5]], "relaxed_in": "r²SCAN", "starting_structure": "a calculated one from the Alexandria database"}, "ground_state": {"method": "r²SCAN", "program": "dft", "energy_above_hull_meV_per_atom": null, "magnetic_order": "antiferromagnetic"}, "notes_on_the_results": {"notes": ["At Al, a coarser mesh of k-points changes the gradient by 6%.", "At Ba1, Ba2 and In, a coarser mesh of k-points may change the gradient by up to a quarter, or by 0.04 × 10²¹ V/m² where it is small.", "The remaining notes are on the crystal's structure and ground state.", "Only some starts reach its moments, and DFT often gives such a metal moments that the real one lacks, so this one's may not be real.", "In its magnetic order, a distortion shifts atoms by up to 0.02 Å, which is averaged out in the structure that is given.", "We don't give the energy above the hull, which is in doubt."]}, "run_times": {"this_property": ["r²SCAN single point with electric field gradients (16 atoms, 270 k-points, spin-polarised): 4.7 min on 16 vCPUs (Intel Xeon).", "r²SCAN single point with electric field gradients on a coarser k-mesh as a check (16 atoms, 108 k-points, spin-polarised): 3.0 min on 16 vCPUs (Intel Xeon).", "Together these used 2.1 vCPU-hours."]}}